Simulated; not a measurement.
{"formula": "ScRh", "space_group": "Pm-3m", "property": "relaxed structure and ground state", "method": {"name": "PBE0", "program": "dft", "in_general": "The crystal is relaxed with density functional theory in a plane-wave PAW code, using PBE0, a hybrid functional with a quarter of exact exchange, with spin. DFT starts from a learned potential's guess (PET-MAD or PET-OMat) where that lies near the starting structure, and from the starting structure too where the guess goes far. A few collinear magnetic orders are tried wherever a moment survives, and the relaxation keeps the starting symmetry unless such an order lowers it. All this is at 0 K, for perfectly ordered crystals, without zero-point energy, spin–orbit coupling, a Hubbard U or long-range dispersion forces. Here r²SCAN relaxes each crystal first and searches its magnetic orders. PBE0 then relaxes it again on a coarser k-mesh, and its energy is corrected to the usual mesh by the change that r²SCAN shows between the two. In HSE06, where we tested it, that leaves an error of about 2 meV per atom in an insulator, and up to 20 in a metal. Where both functionals give a crystal no moments and a gap of over 0.15 eV, and r²SCAN shows that the coarser mesh displaces its structure, that is corrected in the same way."}, "notes": ["PBE0 began from r²SCAN's result, and ran on a coarser k-mesh. Its energy is corrected to the usual mesh by the change that r²SCAN shows between the two, which in a metal leaves it uncertain by 5 to 20 meV per atom."], "values": {"volume_Å3_per_atom": 16.47, "density_g_per_cm3": 7.45, "formation_energy_eV_per_atom": -1.27, "band_gap_eV": 0.0, "magnetic_order": "none"}, "structure": {"cell": {"a": 3.206}, "sites": [["Sc", "1a", 0, 0, 0], ["Rh", "1b", 0.5, 0.5, 0.5]], "relaxed_in": "PBE0", "starting_structure": "a measured one from the Crystallography Open Database", "before_relaxation": {"space_group": "Pm-3m", "cell": {"a": 3.204}, "sites": [["Sc", "1a", 0, 0, 0], ["Rh", "1b", 0.5, 0.5, 0.5]]}}, "measured": ["Measured at an unlisted temperature: a = 3.204 Å (Dwight et al., Acta Crystallographica 18, 835, 1965; COD 2310892). The relaxed volume is 0.2% larger."], "notes_on_the_results": {"notes": ["Relaxed ScRh: space group Pm-3m, 2 atoms in the primitive cell, 16.47 Å³ per atom, 7.45 g/cm³", "Neighbours: Sc has 8 Rh at 2.78 Å and 6 Sc at 3.21 Å. Rh has 8 Sc at 2.78 Å and 6 Rh at 3.21 Å.", "Formation energy: −1.270 eV per atom, from hcp Sc (space group P6_3/mmc, ferromagnetic in the lowest state that our search found in PBE0, unlike the real metal) and fcc Rh (space group Fm-3m).", "Magnetism: no moments. No lower state with moments came from a search in r²SCAN, or from a start with high spins in PBE0.", "r²SCAN had relaxed the crystal to 16.54 Å³ per atom.", "Band gap (PBE0): none, so it is a metal."]}, "run_times": {"this_calculation": ["r²SCAN single point, 6 runs (2 atoms): from 4 s (1,458 k-points, spin-polarised, light settings) to 6 s (256 k-points, spin-polarised) on 4 vCPUs (Intel Xeon), summing to 28 s.", "r²SCAN relaxation, 2 runs (2 atoms): 6 s (2,916 k-points, 5 steps) and 8 s (6,912 k-points, 4 steps) on 4 vCPUs (Intel Xeon).", "PBE0 single point, 3 runs (2 atoms, 1,372 k-points): from 25 s to 6.7 min (spin-polarised) on 16 vCPUs (AMD EPYC), summing to 9.1 min.", "PBE0 relaxation (2 atoms, 1,372 k-points, 4 steps): 73 s on 16 vCPUs (AMD EPYC).", "Together these used 2.8 vCPU-hours."]}}